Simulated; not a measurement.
{"formula": "HfAuZn2", "space_group": "P4/mmm", "property": "relaxed structure and formation energy", "method": {"name": "r²SCAN", "program": "our DFT code", "known_error": "On alloys and other crystals with few anions or none in our tests, it missed measured formation enthalpies by 0.05 eV per atom and volumes by 1.5% on average. Its competing phases and elements may have used any of our builds. Put on one zero, their energies agreed within 0.13 meV per atom in nine of ten, but about one magnetic run in fifty ended in another state."}, "notes": ["A learned potential took the relaxation's first steps, and DFT finished it. No distortion of lower symmetry was looked for, except any that an order of spins or orbitals brings, so the crystal may be unstable against one.", "The values with spin–orbit coupling rest on a further run, with no atom moved. All the others leave it out. In our tests on six compounds, our DFT code and VASP differed by 0.01 eV per atom on average in the coupling's effect on the formation energy.", "The hull is built from a list of measured and predicted phases of these elements, in the same method. Most of those were relaxed by a learned potential and then loosely by DFT, which in a few left the potential's cell as it was.", "In our tests the cohesive energies of 22 transition metals missed by 0.4 eV per atom on average, and a compound carries its elements' errors in proportion.", "The states at the Fermi level are averaged over about 0.1 eV.", "The formation energy is relative to hcp Hf, fcc Au and hcp Zn.", "Our list of phases has no other structure of this formula, so none was compared."], "structure": {"cell": {"a": 4.017, "c": 4.194}, "sites": [["Hf", "1a", 0, 0, 0], ["Au", "1c", 0.5, 0.5, 0], ["Zn", "2e", 0, 0.5, 0.5]], "relaxed_in": "r²SCAN", "before_relaxation": {"source": "a calculated one from the Alexandria database", "space_group": "P4/mmm", "cell": {"a": 4.032, "c": 4.285}, "sites": [["Hf", "1a", 0, 0, 0], ["Au", "1c", 0.5, 0.5, 0], ["Zn", "2e", 0, 0.5, 0.5]]}}, "values": {"formation_energy_eV_per_atom": -0.26, "energy_above_hull_meV_per_atom": 109, "cohesive_energy_eV_per_atom": 3.44, "band_gap_eV": 0.0, "states_at_fermi_level_per_eV_per_atom": 0.59, "unenhanced_sommerfeld_coefficient_mJ_per_K2_per_mol_of_atoms": 1.4, "density_g_per_cm3": 12.42, "volume_Å3_per_atom": 16.92, "magnetic_order": "none", "formation_energy_with_spin_orbit_eV_per_atom": -0.278, "band_gap_with_spin_orbit_eV": 0.0, "states_at_fermi_level_with_spin_orbit_per_eV_per_atom": 0.59, "dimensions_of_bonding": 3, "is_polar": false, "nearest_neighbours_Å": {"Hf–Au": 2.84, "Zn–Zn": 2.84}, "neighbours": {"Hf": "4 Au at 2.84 Å and 8 Zn at 2.90 Å [cuboctahedron]", "Au": "4 Hf at 2.84 Å and 8 Zn at 2.90 Å [cuboctahedron]", "Zn": "4 Zn at 2.84 Å, 4 Hf at 2.90 Å and 4 Au at 2.90 Å [cuboctahedron]"}, "lowest_mixture_of_other_formulas": [{"formula": "HfAuZn", "space_group": "P-62m", "share_of_atoms": 0.673, "formation_energy_eV_per_atom": -0.469, "structure_is_from": "OQMD"}, {"formula": "Hf5Zn39", "space_group": "C2/m", "share_of_atoms": 0.225, "formation_energy_eV_per_atom": -0.155, "structure_is_by_analogy": true}, {"formula": "AuZn3", "space_group": "Pm-3n", "share_of_atoms": 0.102, "formation_energy_eV_per_atom": -0.18, "structure_is_from": "the Materials Project"}], "energy_above_that_mixture_meV_per_atom": 109}, "repeats": [{"of": "relaxation and ground state", "report": ["VASP relaxed HfAuZn₂ again in r²SCAN, from our DFT code's structure but with its own starting spins, with VASP's own PAW files and energies of the elements. Our DFT code's values are in brackets.", "It has space group P4/mmm, with a = 4.010 Å (4.017 Å), c = 4.196 Å (4.194 Å).", "Formation energy: −0.266 eV per atom (−0.260).", "Volume: 16.87 Å³ per atom (16.92).", "Gap: 0.00 eV (0.00)."], "run_times": {"this_calculation": ["The learned potential PET-OMat, finite-difference Hessian to precondition DFT's relaxation, 2 runs (4 atoms): 8 to 9 s each on 4 vCPUs (AMD EPYC)."]}}], "notes_on_the_results": {"notes": ["No lower state came from starting with parallel or opposed spins."]}, "run_times": {"relaxation_and_ground_state": ["The learned potential PET-MAD, first guess at the structure, which DFT may not use (4 atoms): 11 s on 4 vCPUs (AMD EPYC).", "Our DFT code, r²SCAN single point, 9 runs: from 10 s (4 atoms, 128 k-points, spin-polarised) to 26 s (8 atoms, 216 k-points, spin-polarised, light settings) on 4 vCPUs (Intel Xeon), summing to 2.5 min.", "Our DFT code, r²SCAN relaxation (4 atoms, 588 k-points, 7 steps): 21 s on 4 vCPUs (Intel Xeon).", "Our DFT code, r²SCAN relaxation (4 atoms, 3,136 k-points, 5 steps): 13 s on 16 vCPUs (Intel Xeon).", "Our DFT code, r²SCAN single point with band energies (4 atoms, 640 k-points, bands at 283 k-points): 13 s on 4 vCPUs (Intel Xeon).", "Our DFT code, r²SCAN single point with density of states (4 atoms, 2,000 k-points): 28 s on 4 vCPUs (Intel Xeon).", "Our DFT code, r²SCAN+SOC single point with density of states (4 atoms, 2,000 k-points): 29 s on 16 vCPUs (Intel Xeon).", "Together these used 26 vCPU-minutes."]}}